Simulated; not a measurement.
{"formula": "KBePO4", "space_group": "Pna2_1", "property": "piezoelectric response", "method": {"name": "r²SCAN, from the Berry phases and stresses of strained cells, the Born charges and the vibrations at Γ, at 0 K", "program": "dft", "known_error": "In our tests of r²SCAN on three crystals like wurtzite, d₃₃ was 2 to 20% from the measured one, and a soft crystal's coefficients, or those whose electrons' and atoms' parts largely cancel, can be much further off."}, "notes": ["The coefficients are the independent ones of one domain, in Voigt's notation, with x along a and y in the plane of a and b. e is for a held strain, and d for a free crystal. Both change sign in the inverted crystal.", "The remaining notes are on the crystal's structure and ground state.", "The gap in r²SCAN is typically 20 to 30% too narrow, by our tests."], "caution": "Some of these results are doubtful; see the notes after them.", "structure": {"cell": {"a": 8.342, "b": 8.503, "c": 4.93}, "sites": [["K", "4a", 0.0019, 0.2133, 0], ["Be", "4a", 0.1836, 0.4113, 0.5112], ["P", "4a", 0.191, 0.5813, 0.0126], ["O", "4a", 0.009, 0.5914, 0.0126], ["O", "4a", 0.241, 0.2388, 0.6096], ["O", "4a", 0.2474, 0.043, 0.2255], ["O", "4a", 0.2486, 0.4513, 0.2085]], "relaxed_in": "r²SCAN", "starting_structure": "a measured one from the Crystallography Open Database"}, "values": {"largest_longitudinal_e_C_per_m2": 0.27, "largest_longitudinal_d_pC_per_N": 3.5, "largest_shear_d_pC_per_N": 6.9, "size_of_hydrostatic_d_pC_per_N": 1.1, "largest_longitudinal_g_mV_m_per_N": 61.7, "largest_thickness_coupling_k2_percent": 0.9, "largest_shear_thickness_coupling_k2_percent": 2.6, "largest_clamped_film_e31f_C_per_m2": 0.33, "largest_harvesting_figure_GPa": 2.0, "e_C_per_m2": {"e15": 0.21, "e24": 0.26, "e31": 0.13, "e32": 0.15, "e33": -0.27}, "d_pC_per_N": {"d15": 6.9, "d24": 4.8, "d31": 3.4, "d32": 0.9, "d33": -3.2}, "elastic_constants_GPa": {"C11": 74.1, "C12": 37.5, "C13": 48.7, "C22": 128, "C23": 29.0, "C33": 143, "C44": 53.6, "C55": 30.4, "C66": 50.3}}, "ground_state": {"method": "r²SCAN", "program": "dft", "energy_above_hull_meV_per_atom": 0, "magnetic_order": "none"}, "notes_on_the_results": {"notes": ["The longitudinal e is largest in size along c, at −0.27 C/m². Of that, +0.20 comes from the electrons with the atoms held, and −0.47 from the atoms' shifts, to which the vibration at 1025 cm⁻¹ (64% O and 35% P, by kinetic energy) gives −0.42.", "A plate's most nearly longitudinal thickness vibration has a coupling k² of up to 0.9%, with the plate's normal along c. Along it, the static permittivity with the cell held is 6.5, and the stiffness against stretching is 143 GPa. A shear thickness vibration's k² is up to 2.6%, with the normal along a. Its motion is along (x, y, z) = (0.00, 0.00, 1.00), with an e of 0.21 C/m² in size and a stiffness at zero field of 30.4 GPa. The static permittivity along that normal is 6.0.", "In a film that its substrate holds in the plane, the transverse coefficient e₃₁,f, which is the charge on its faces for a stretch in the plane, is up to 0.33 C/m² in size, with the film's normal along (x, y, z) = (0.89, 0.00, 0.45). With that normal, e₃₁,f is −0.33 C/m² for a stretch along (x, y, z) = (−0.45, 0.00, 0.89), against 0.00 for one across that. Of the −0.33, +0.06 comes from the electrons with the atoms held, and −0.39 from the atoms' shifts, to which the vibration at 109 cm⁻¹ (45% K and 43% O, by kinetic energy) gives −0.36. The harvesting figure e₃₁,f²/ε is up to 2.0 GPa, with the normal along (x, y, z) = (0.89, 0.00, 0.45), where the film's relative permittivity is 6.2.", "In size, the largest longitudinal d is 3.5 pC/N, along (x, y, z) = (0.86, 0.00, 0.50). The largest voltage coefficient g of a plate with electrodes on its faces, which is d over the free crystal's permittivity, both along its normal, is 61.7 mV m/N, along (x, y, z) = (0.87, 0.00, 0.50). The largest shear coefficient of any cut is 6.9 pC/N in size, with the field along a, and the shear in a plane that contains the field. The hydrostatic coefficient, which is the polarisation that an equal pressure on all sides gives, is 1.1 pC/N in size. For a field along the polar axis, in whichever sense gives the larger result, the least of the three principal strain coefficients is −3.2 pC/N.", "The lowest vibration at Γ, at 29 cm⁻¹, is too near zero to tell whether the crystal would distort."]}, "run_times": {"this_property": ["r²SCAN DFPT Γ-point phonons, permittivity and Born charges with their ground state (28 atoms, 24 k-points, further k-points of its own for the field's response): 67 s on 16 vCPUs (AMD EPYC).", "r²SCAN single point with Berry-phase polarisation, 7 runs (28 atoms, 45 k-points): 22 to 29 s each on 4 vCPUs (Intel Xeon), summing to 3.1 min.", "Together these used 30 vCPU-minutes."]}}